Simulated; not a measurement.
{"property": "core-level binding energies and their shifts (XPS)", "surface": "bare Co(0001)", "species": "H2 (hydrogen), after a reaction on the surface. It is split into 2 × H (bonded to the surface's Co). Within the adsorbate 1 H–H bond opened.", "series": ["Core levels of the products of the adsorption of light diatomic gases on bare Co(0001), changing the molecule", "Core levels of the products of the adsorption of H2 on the close-packed faces of bare metals, changing the metal", "Core levels of the products of the adsorption of H2 on the metals, nitrides and oxides that meet in selective deposition, changing the surface"], "slab": "The slab was cut from the bulk crystal, with 4 atomic layers. The lowest 2 are held at the bulk's places. Here its cell has 64 Co and 2 H in all, on 0.84 nm², which makes 1.19 of the added species per nm².", "definition": "A binding energy is the energy that takes one electron out of that atom's core shell, with the other electrons relaxed and the nuclei held, as in the main line of an X-ray photoelectron spectrum (XPS). It counts from the Fermi level. For a shift from a gas, the clean face's work function is added. A shift is this line less the other, so that a positive one is a higher binding energy. Its initial-state part is the change in the depth of the shell's Kohn–Sham level without a hole, and its final-state part is the rest, which is negative where the hole is better screened. Satellites, multiplets and vibrations are left out.", "method": "Plane-wave PAW DFT in VASP 6.6.1, in r²SCAN, RPBE and PBEsol, all on that one structure, with a cutoff of 450 eV, real-space projectors, Gaussian smearing of 0.15 eV, a shifted 3×3 mesh, and the Coulomb kernel cut off across the vacuum. The PAW files are Co and H. Each energy is the difference of two self-consistent total energies, with and without the hole (ΔSCF). The hole is spherical and has no spin, and the rest of the core is frozen. The runs are spin-polarised, with a free moment. The electron goes to the Fermi level. Our own classical correction, for a charge and its mirror image with the calculated dipole, takes out the repulsion of the hole's periodic images. Charges are Bader's, from critic2, and count the hole's own. They're only a rough guide to a shift, since a hole makes its atom's basin swell, and the border between two atoms of one element moves easily. So a species' gain of Bader electrons overstates what the hole draws from the slab, most of all where its atom is bonded to the surface. A bond here is a distance within about 0.4 Å of the sum of two covalent radii.", "scale": "The calculation gives only differences, so each functional is made to match one measured line of each element, which no shift depends on: Co 2p3/2 at 778.06 eV from the Fermi level in CoTe₂ (as given by Shelke et al., 2025).", "known_errors": "Our lab check was on faces of metals, clean and with atoms or small molecules. r²SCAN missed 19 measured shifts of the substrate's own top atoms by 0.07 eV on average, or 20% of their mean size (RPBE by 0.06 eV and PBEsol by 0.06 eV), and by 0.1 at most, and had the right sign in 15 of the 15 of 0.2 eV or more. It missed 34 binding energies by 0.20 eV on average, or 0.05% (RPBE by 0.26 eV and PBEsol by 0.27 eV), and by 0.7 at most. In a change of those from one species or surface to another it missed by 0.29 eV, or 23% of the changes' mean size. That met our own marks. The scale of Co is set in a metallic crystal, and carries over to other materials less well. On such scales r²SCAN's binding energies of gases were off from measurements by -0.1 to +0.1 eV for Sn, -1.2 to -0.3 eV for Ti, -1.1 to -0.3 eV for Cr, +0.3 to +0.4 eV for Fe and +0.2 to +0.9 eV for Co (at most 0.3%), and no other element was tested. A distance between such a line and another element's has that error too, and shifts between like compounds should be surer. On the molecules by which we chose the PAW files, r²SCAN's shifts differed on average from those of all-electron PySCF, whose whole core relaxes, by 0.04 eV for Co (5%; 2 molecules; 0.17 eV in the final-state part alone). In tests on Al, Cu or Ru, a line moved by 0.02 eV on average and 0.07 at most with the holes twice as far apart, at the same coverage (6 holes, in PBEsol); by 0.01 eV on average and 0.02 at most with a finer k-mesh (6 holes, in PBEsol); by 0.04 eV on average and 0.14 at most with a cutoff of 600 eV and exact projectors (6 holes, in r²SCAN). At the top of a tall species the holes' distance moved one by 0.11 eV. No thicker slab of a metal was tested. No shift of a surface species from a free molecule was checked against measurements, and such a one also has the error of the face's vacuum level. The lines are for this coverage, and include the field of the species in the other cells. In three PBEsol tests outside metals, a quarter of the coverage moved a line by 0.14 to 0.37 eV, or 14 to 27% of the species' change to the vacuum level. A line also depends on its structure: bonds 0.02 Å shorter moved one molecule's Hf 4f by 0.22 eV.", "substrate": {"about": "Its own lines are of a hole in a supercell of 36 atoms of the bulk crystal, at the slab's calculated lattice. The scales' crystals have lattices of their own, so even a pure metal's line can differ a little from the one that sets its scale.", "binding_energy_eV": {"Co 2p3/2": {"r²SCAN": 778.42, "RPBE": 778.29, "PBEsol": 778.35}}, "clean_face's_work_function_eV": {"r²SCAN": 5.01, "RPBE": 4.78, "PBEsol": 5.1}, "work_function_with_the_species_in_r²SCAN_eV": 4.97}, "lines": [{"line": "Co 2p3/2", "atom": "Co1", "which_is": "surface Co bonded to 2 H and 9 Co", "atoms_like_it_with_itself": 2, "bond_lengths_ang": {"H": [1.79, 1.79], "Co": "2.44 to 2.52"}, "height_over_the_clean_face's_outermost_heavy_atom_ang": 0.1, "doubt": "The atom has a moment, so its measured line is split by the hole's spin, and this is only about the mean of those parts.", "binding_energy_eV": {"r²SCAN": 778.32, "RPBE": 778.14, "PBEsol": 778.17}, "shifts": [{"from": "the substrate's own line", "eV": {"r²SCAN": -0.1, "RPBE": -0.16, "PBEsol": -0.18}, "initial-state_part_in_r²SCAN_eV": -0.09, "final-state_part_in_r²SCAN_eV": -0.01}], "in_r²SCAN": {"bader_charge_without_and_with_the_hole_e": [0.14, 0.01], "moment_without_and_with_the_hole_muB": [1.76, 0.4], "correction_for_the_hole's_images_already_included_eV": 0.0}}, {"line": "Co 2p3/2", "atom": "Co2", "which_is": "surface Co bonded to H and 9 Co", "atoms_like_it_with_itself": 2, "bond_lengths_ang": {"H": [1.63], "Co": "2.38 to 2.52"}, "height_over_the_clean_face's_outermost_heavy_atom_ang": 0.0, "doubt": "The atom has a moment, so its measured line is split by the hole's spin, and this is only about the mean of those parts.", "binding_energy_eV": {"r²SCAN": 778.36, "RPBE": 778.2, "PBEsol": 778.23}, "shifts": [{"from": "the substrate's own line", "eV": {"r²SCAN": -0.06, "RPBE": -0.09, "PBEsol": -0.12}, "initial-state_part_in_r²SCAN_eV": -0.1, "final-state_part_in_r²SCAN_eV": 0.04}], "in_r²SCAN": {"bader_charge_without_and_with_the_hole_e": [0.04, -0.08], "moment_without_and_with_the_hole_muB": [1.72, 0.44], "correction_for_the_hole's_images_already_included_eV": 0.0}}], "agreement_of_the_functionals": {"shifts_whose_sign_they_agree_on": 0, "shifts_whose_sign_they_disagree_on": 0, "other_shifts_within_0.1_eV_of_zero_in_one_or_more": 2, "their_mean_span": "0.07 eV, where the shifts are nearly zero"}, "clean_face's_top_atoms'_binding_energies_in_r²SCAN_eV": ["Co bonded to 9 Co, 0.0 Å deep: 778.28", "Co bonded to 12 Co, 1.9 Å deep: 778.47"], "structure": {"about": "In Å, with z along the outward normal. The atoms with lines are numbered, and the rest of the species and the slab's nearest atoms follow.", "cell_ang": [[9.853, 0.0, 0.0], [-4.927, 8.533, 0.0], [0.0, 0.0, 18.0]], "atoms": ["Co1 0.00 0.00 0.00", "Co2 1.30 2.15 -0.11", "H 0.19 1.53 0.91", "H -1.41 0.59 0.94", "Co 2.47 2.84 -2.06", "Co 1.23 0.70 -2.02", "Co 0.00 2.83 -2.03", "Co 3.71 2.13 -0.13", "Co 2.48 4.26 -0.13", "Co -1.22 2.11 0.00", "Co 0.00 -1.41 -2.02", "Co 2.47 -0.01 -0.12", "Co -1.23 0.71 -2.03", "Co 1.24 -2.13 -0.12", "Co 0.01 4.26 -0.12", "Co -1.22 -2.14 -0.12", "Co -2.51 -0.03 -0.12", "Co 3.69 0.71 -2.05", "Co 1.23 4.97 -2.05", "Co 2.46 -1.43 -2.05", "Co -2.46 -1.43 -2.05"]}, "run_times": ["the ground state of a slab in VASP, in PBEsol and then RPBE and then r²SCAN (66 atoms): 4,305 s on 16 vCPUs (AMD EPYC).", "a core hole of a slab in VASP, in PBEsol and then RPBE and then r²SCAN, 2 runs (66 atoms): 3,867 to 4,036 s each on 16 vCPUs (Intel Xeon)."]}